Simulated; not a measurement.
{"formula": "Ce3Ga3Ge2O10S3", "space_group": "C2", "property": "the gap in a hybrid made for molecules, with unscreened exchange at long range", "method": {"name": "a long-range corrected hybrid, starting from the crystal as relaxed in r²SCAN", "program": "dft", "settings": {"hybrid": "CAM-B3LYP"}, "run_in": "CAM-B3LYP", "as_run": ["The DFT code calculated the crystal as relaxed in r²SCAN, with no atom moved and in its magnetic order, in CAM-B3LYP, which has 19% exact exchange at short range and 65% at long range, with parameters fitted to molecules."], "in_general": "CAM-B3LYP (Yanai et al., 2004) and LC-ωPBE (Vydrov and Scuseria, 2006) lack a crystal's screening. Spin–orbit coupling and zero-point motion are left out. Allowing for those, in our tests CAM-B3LYP's gaps were 1 to 3 eV too wide in semiconductors and main-group oxides, and LC-ωPBE's 4 to 5, reaching 5 and 7 with partly filled d shells. CAM-B3LYP was within about 1 eV in alkali halides and alkaline-earth fluorides. The DFT code gives the levels and the moments. Our own scripts find the band edges, taking levels between the k-mesh's points from a like hybrid of shorter range.", "caveats": ["The starting structure is from Yan et al., Dalton Transactions, 2025, doi:10.1039/d5dt01100k."]}, "notes": ["The DFT code calculated the crystal as relaxed in r²SCAN, with no atom moved and in its magnetic order, in CAM-B3LYP, which has 19% exact exchange at short range and 65% at long range, with parameters fitted to molecules."], "structure": {"cell": {"a": 22.955, "b": 10.11, "c": 14.842, "beta": 130.25}, "sites": [["Ce", "4c", 0.0085, 0, 0.1332], ["Ce", "4c", 0.0139, 0.0047, 0.639], ["Ce", "4c", 0.1777, 0.4421, 0.8019], ["Ce", "4c", 0.1798, 0.4254, 0.3051], ["Ce", "4c", 0.1895, 0.4665, 0.5643], ["Ce", "4c", 0.1928, 0.4664, 0.0674], ["Ga", "2a", 0, 0.4446, 0], ["Ga", "2b", 0, 0.4416, 0.5], ["Ga", "4c", 0.0003, 0.4436, 0.2487], ["Ga", "4c", 0.0938, 0.7283, 0.5925], ["Ga", "4c", 0.0941, 0.7288, 0.3429], ["Ga", "4c", 0.0955, 0.7275, 0.0964], ["Ga", "4c", 0.0952, 0.7277, 0.8473], ["Ge", "4c", 0.1658, 0.1326, 0.4107], ["Ge", "4c", 0.1667, 0.1334, 0.6713], ["Ge", "4c", 0.1666, 0.1352, 0.1737], ["Ge", "4c", 0.1669, 0.1355, 0.9094], ["O", "2a", 0, 0.8078, 0], ["O", "2b", 0, 0.8125, 0.5], ["O", "4c", 0.0009, 0.8102, 0.7522], ["O", "4c", 0.0781, 0.0579, 0.3414], ["O", "4c", 0.0794, 0.0607, 0.5579], ["O", "4c", 0.0805, 0.0567, 0.068], ["O", "4c", 0.0815, 0.0588, 0.8514], ["O", "4c", 0.0873, 0.5451, 0.5848], ["O", "4c", 0.0878, 0.545, 0.8411], ["O", "4c", 0.0888, 0.5447, 0.0901], ["O", "4c", 0.0886, 0.5454, 0.3371], ["O", "4c", 0.163, 0.1106, 0.7867], ["O", "4c", 0.1704, 0.2991, 0.4438], ["O", "4c", 0.1718, 0.1554, 0.2977], ["O", "4c", 0.1716, 0.3013, 0.1498], ["O", "4c", 0.1731, 0.3026, 0.661], ["O", "4c", 0.1729, 0.3041, 0.9336], ["O", "4c", 0.2461, 0.0367, 0.512], ["O", "4c", 0.248, 0.0419, 0.7281], ["O", "4c", 0.2478, 0.0428, 0.233], ["O", "4c", 0.2485, 0.0455, 0.0157], ["S", "4c", 0.0081, 0.3158, 0.1323], ["S", "4c", 0.0097, 0.3175, 0.6356], ["S", "4c", 0.1537, 0.8087, 0.2788], ["S", "4c", 0.1552, 0.7939, 0.7801], ["S", "4c", 0.16, 0.7824, 0.5341], ["S", "4c", 0.1638, 0.7797, 0.0399]], "relaxed_in": "r²SCAN", "starting_structure": "a measured one, from a paper's table"}, "values": {"band_gap_by_CAM-B3LYP_in_eV": 6.56}, "notes_on_the_results": {"notes": ["Band gap (CAM-B3LYP): 6.56 eV, direct, at Γ. Both edges belong to the majority spin. r²SCAN's own gap is 0.77 eV, and direct, at a point near k = (0.83, 0, 0). Here k is in the reciprocal axes of the conventional cell.", "Moments in CAM-B3LYP: Ce1 0.93 (0.93 before), Ce2 0.94 (0.94 before), Ce4 0.94 (0.94 before), Ce3 0.94 (0.94 before), Ce5 0.93 (0.93 before), Ce6 0.93 (0.93 before) μB, with a net moment of 3.00 μB per formula unit."]}, "run_times": {"this_calculation": ["CAM-B3LYP single point, with its SCF unconverged, 2 runs (84 atoms, 4 k-points, spin-polarised): 10 to 11 min each on 32 vCPUs.", "PBEsol+U single point, 2 runs (84 atoms, 3 k-points, spin-polarised): 2.9 to 18 min each on 16 vCPUs.", "PBEsol+U search for the lowest filling of the orbitals (84 atoms, 3 k-points, spin-polarised, light settings): 30 min on 16 vCPUs (Intel Xeon).", "CAM-B3LYP single point (84 atoms, 4 k-points, spin-polarised): 2.1 h on 32 vCPUs (AMD EPYC).", "The DFT code, double-range-separated hybrid single point with band energies (84 atoms, 4 k-points, bands at 2 k-points, spin-polarised): 2.4 h on 32 vCPUs (AMD EPYC).", "Together these used 166 vCPU-hours."]}}